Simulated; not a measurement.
{"formula": "CdIn2S4", "space_group": "Fd-3m", "property": "Seebeck coefficient against doping and temperature", "of": {"carriers": "electrons"}, "method": {"name": "Boltzmann equation at a constant relaxation time, on r²SCAN's bands with spin–orbit coupling", "program": "The DFT code and BoltzTraP2 26.3.1", "known_error": "In our only tests with gaps over 1 eV in r²SCAN, on three oxides and TiCoSb, whose gaps reach 2.2 eV, it fell short of all 14 measured coefficients, typically by a third."}, "notes": ["BoltzTraP2 interpolated the bands from 137 k-points that symmetry leaves distinct, and misses further points near the edges by about 2 meV.", "Each mass is that of one parabolic band with as many electrons and the same conductivity or Seebeck coefficient.", "While one sign of carrier conducts, the coefficient depends on how the relaxation time changes with energy, and not on its length. The second set of values has scattering in proportion to the density of states, which in doped crystals missed measurements by more, nearly always falling short, and sometimes had the wrong sign.", "Doping only moves the Fermi level in the static crystal's bands, which is crude at 10²¹ per cm³. Phonon drag and polarons are left out, and whether the crystal can be so doped or so heated isn't calculated.", "The remaining notes are on the crystal's structure and ground state.", "The gap in r²SCAN is typically 20 to 30% too narrow, by our tests."], "caution": "Some of these results are doubtful; see the notes after them.", "values": {"net_doping_per_cm3": [1e+18, 1e+19, 1e+20, 1e+21], "seebeck_coefficient_microvolt_per_K": {"300 K": [-248, -90, -24, null], "600 K": [-337, -157, -54, null], "900 K": [-395, -208, -91, null]}, "seebeck_coefficient_with_scattering_by_density_of_states_microvolt_per_K": {"300 K": [-200, -56, -5, null], "600 K": [-284, -109, -3, null], "900 K": [-335, -149, -11, null]}, "conductivity_over_relaxation_time_1e18_per_ohm_m_s": {"300 K": [0.19, 1.8, 13, null], "600 K": [0.18, 1.7, 13, null], "900 K": [0.16, 1.6, 12, null]}, "fermi_level_above_the_conduction_band_bottom_eV": {"300 K": [0.0, 0.11, 0.44, null], "600 K": [-0.07, 0.09, 0.43, null], "900 K": [-0.16, 0.05, 0.4, null]}, "conductivity_mass_in_electron_masses": {"300 K": [0.15, 0.16, 0.22, null], "600 K": [0.16, 0.17, 0.22, null], "900 K": [0.17, 0.18, 0.24, null]}, "seebeck_mass_in_electron_masses": {"300 K": [0.14, 0.15, 0.17, null], "600 K": [0.15, 0.15, 0.2, null], "900 K": [0.16, 0.16, 0.23, null]}, "highest_power_factor_over_relaxation_time_1e10_W_per_m_K2_s": {"300 K": 1.5, "600 K": 4.7, "900 K": 14}, "doping_at_that_power_factor_per_cm3": {"300 K": 5e+18, "600 K": 1e+20, "900 K": 2e+20}, "seebeck_coefficient_at_that_power_factor_microvolt_per_K": {"300 K": -134, "600 K": -54, "900 K": -88}, "with_a_coefficient_of_at_least_100_microvolt_per_K": {"highest_power_factor_over_relaxation_time_1e10_W_per_m_K2_s": {"600 K": 4.2, "900 K": 8.6}, "doping_at_that_power_factor_per_cm3": {"600 K": 1e+19, "900 K": 7e+19}, "seebeck_coefficient_at_that_power_factor_microvolt_per_K": {"600 K": -134, "900 K": -100}}, "gap_of_these_bands_eV": 1.77}, "structure": {"origin_choice": 2, "cell": {"a": 10.919}, "sites": [["Cd", "8a", 0.125, 0.125, 0.125], ["In", "16d", 0.5, 0.5, 0.5], ["S", "32e", 0.2595, 0.2595, 0.2595]], "relaxed_in": "r²SCAN", "starting_structure": "a measured one from the Crystallography Open Database"}, "ground_state": {"method": "r²SCAN", "program": "dft", "energy_above_hull_meV_per_atom": 0, "magnetic_order": "none"}, "notes_on_the_results": {"notes": ["The bands have a gap of 1.77 eV, against a gap of 1.76 eV without spin–orbit coupling.", "Within 0.3 eV of their bottom, the conduction bands have minima at Γ (one valley).", "A null Seebeck coefficient at one doping is where the Fermi level would lie over 0.5 eV beyond the gap, which wasn't calculated.", "The highest power factor is sought among the dopings of 10¹⁷ to 10²¹ per cm³ that give the coefficient the carriers' own sign, and leave the Fermi level within 0.5 eV of the gap. At 600 and 900 K it is still rising at one of those limits. At 600 and 900 K its coefficient is under 100 μV/K in size, so the carriers' own conduction of heat would leave a poor thermoelectric.", "The remaining notes are on the crystal's structure and ground state.", "Learned potentials relaxed some other structures of this formula and put them higher, and DFT didn't calculate them, so one may still be lower."]}, "run_times": {"this_property": ["r²SCAN+SOC single point with band energies, 4 runs (14 atoms, 3×3×3 k-mesh): from 8 s (bands at 7 k-points) to 32 s (bands at 83 k-points) on 16 vCPUs (AMD EPYC), summing to 75 s.", "BoltzTraP2, band interpolation and Boltzmann transport (14 atoms, 15 bands, 137 irreducible k-points): 8 s on 4 vCPUs (AMD EPYC).", "BoltzTraP2, band interpolation and search for valleys (14 atoms, 15 bands, 137 irreducible k-points): 7 s on 4 vCPUs (Intel Xeon).", "Together these used 21 vCPU-minutes."]}}